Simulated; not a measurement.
{"formula": "Cr(SO4)2", "space_group": "P1", "property": "magnetic ordering temperature, exchange couplings and magnons", "method": {"name": "r²SCAN+U (U = 1 eV on Cr) fit to collinear orders' energies, with a classical Monte Carlo", "program": "The DFT code and UppASD 6.0.2", "known_error": "On oxides and fluorides with a U it was mostly too low, and came within a quarter of the measured ordering temperature for 7 of 9 in our first test but only 1 of 11 in a second, where it gave 0.1 to 2 times the measured one, and it was far too high for a ferromagnetic iodide."}, "notes": ["The couplings are from the energies of collinear orders, with the relaxed crystal held. 27 runs were made, in cells of up to 66 atoms. The k-meshes have 24 to 48 points.", "The Curie–Weiss temperature is much rougher than an ordering temperature, and can have the wrong sign where couplings compete.", "A coupling's neighbours are the number of such pairs that an atom of its first site has, on average.", "With a U the couplings and magnons may still be too strong. Classical spins order too low, which can hide that in the temperature.", "An element's sites are numbered as they come in the structure.", "The remaining notes are on the crystal's structure and ground state.", "In our tests on oxides, the gap in r²SCAN with a U missed measured ones by 0.5 eV on average, and was about as often too wide as too narrow.", "r²SCAN+U can choose the wrong magnetic order, or give one to a crystal that really has none.", "With a U, an order of the d orbitals can distort a crystal far more than it really does."], "caution": "Some of these results are doubtful; see the notes after them.", "values": {"curie_temperature_K": 152, "mean_field_temperature_K": 245, "curie_weiss_temperature_K": 218, "model_keeps_the_order": true, "magnon_bandwidth_meV": 136, "spin_wave_stiffness_meV_Å2": 224, "exchange_stiffness_pJ_per_m": 1.3, "mean_spins_with_what_they_induce_μB": {"Cr2": 1.9, "Cr3": 1.7, "Cr1": 2.4}, "chief_couplings": [{"pair": "Cr2–Cr3", "distance_Å": 4.52, "neighbours": 1, "J_meV": 23.2}, {"pair": "Cr2–Cr3", "distance_Å": 5.44, "neighbours": 1, "J_meV": 5.6}, {"pair": "Cr2–Cr3", "distance_Å": 5.5, "neighbours": 1, "J_meV": 3.3}, {"pair": "Cr2–Cr3", "distance_Å": 5.56, "neighbours": 1, "J_meV": 4.0}, {"pair": "Cr3–Cr1", "distance_Å": 4.74, "neighbours": 1, "J_meV": 19.2}, {"pair": "Cr3–Cr1", "distance_Å": 4.74, "neighbours": 1, "J_meV": 9.4}, {"pair": "Cr3–Cr1", "distance_Å": 4.85, "neighbours": 1, "J_meV": 17.8}, {"pair": "Cr2–Cr1", "distance_Å": 5.82, "neighbours": 1, "J_meV": 1.8}, {"pair": "Cr2–Cr1", "distance_Å": 5.9, "neighbours": 1, "J_meV": 2.6}, {"pair": "Cr2–Cr1", "distance_Å": 6.01, "neighbours": 1, "J_meV": 4.6}]}, "structure": {"cell": {"a": 8.047, "b": 8.139, "c": 8.737, "alpha": 91.03, "beta": 116.88, "gamma": 119.6}, "sites": [["Cr", "1a", 0, 0, 0], ["Cr", "1a", 0.01, 0.5042, 0.5197], ["Cr", "1a", 0.4212, 0.6998, 0.1294], ["S", "1a", 0.1999, 0.316, 0.8196], ["S", "1a", 0.2258, 0.4033, 0.3225], ["S", "1a", 0.4956, 0.8779, 0.8278], ["S", "1a", 0.4989, 0.0959, 0.3106], ["S", "1a", 0.9229, 0.811, 0.3213], ["S", "1a", 0.9315, 0.6092, 0.8175], ["O", "1a", 0.027, 0.3391, 0.6757], ["O", "1a", 0.0638, 0.986, 0.4722], ["O", "1a", 0.0709, 0.2343, 0.1529], ["O", "1a", 0.077, 0.1112, 0.8253], ["O", "1a", 0.0776, 0.3789, 0.3912], ["O", "1a", 0.1637, 0.7019, 0.9792], ["O", "1a", 0.2755, 0.4397, 1], ["O", "1a", 0.2887, 0.5919, 0.2707], ["O", "1a", 0.3114, 0.0738, 0.1416], ["O", "1a", 0.3254, 0.7108, 0.6526], ["O", "1a", 0.3876, 0.374, 0.8034], ["O", "1a", 0.4196, 0.4097, 0.451], ["O", "1a", 0.4338, 0.0096, 0.8463], ["O", "1a", 0.4518, 0.0471, 0.4481], ["O", "1a", 0.5222, 0.7764, 0.973], ["O", "1a", 0.5636, 0.9669, 0.2595], ["O", "1a", 0.6818, 0.7102, 0.2812], ["O", "1a", 0.6936, 0.3038, 0.3624], ["O", "1a", 0.7128, 0.9704, 0.8389], ["O", "1a", 0.7799, 0.408, 0.7947], ["O", "1a", 0.8634, 0.7428, 0.8358], ["O", "1a", 0.9203, 0.8439, 0.1555], ["O", "1a", 0.9639, 0.6362, 0.6574], ["O", "1a", 0.9696, 0.6557, 0.3502]], "relaxed_in": "r²SCAN+U (U = 1 eV on Cr)", "starting_structure": "a calculated one from the Materials Project"}, "ground_state": {"method": "r²SCAN+U", "program": "dft", "energy_above_hull_meV_per_atom": 79, "magnetic_order": "ferromagnetic"}, "notes_on_the_results": {"notes": ["They are fitted to E = −Σ J e·e over pairs of unit vectors, so a positive J favours parallel spins. There are 16 couplings, out to 8.0 Å, which take in those of longer bonds. Of the couplings, 6 are too small to tell from none, and taken as none. The fit has no separate term for one bond within that reach, at 8.05 Å, so its coupling is either missing or taken in by others. The fit misses the energies by 0.64 meV per spin, where those energies span 56 meV per spin. So large a misfit could hide weak couplings that matter, so the results are rough.", "All of one atom's couplings add up to: Cr2 +45.1, Cr3 +82.5, Cr1 +55.5 meV.", "In the model this order is stable against every small turn, so no spiral, canting or other order lies lower.", "The magnons are from linear spin-wave theory without anisotropy. Their stiffness is the geometric mean of three principal values that run from 190 to 300 meV Å².", "With the same couplings, quantum spins that all had one S would have mean-field and Curie–Weiss temperatures (S + 1)/S times as large as these classical ones. But the model's moments differ in size, and if the real spins do too, no such factor holds.", "The remaining notes are on the crystal's structure and ground state.", "The crystal's relaxation began in space group R3 with 33 atoms in the primitive cell, and didn't keep that symmetry."]}, "run_times": {"this_property": ["r²SCAN+U single point, 27 runs (spin-polarised): from 21 s (33 atoms, 48 k-points) to 90 s (66 atoms, 24 k-points) on 16 vCPUs, summing to 21 min.", "UppASD, classical Heisenberg Monte Carlo temperature scan with the model's ground state and spin waves (3 spins and 10 couplings per cell, supercells of some thousands of spins): 20 s on 16 vCPUs (AMD EPYC).", "Together these used 5.7 vCPU-hours."]}}